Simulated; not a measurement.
{"formula": "Ca2ZrTiSi2O10", "space_group": "P-1", "property": "electronic permittivity and Born charges", "method": {"name": "HSE06 perturbation theory, with the ions held, on the structure from r²SCAN", "program": "dft", "known_error": "In our tests of HSE06 on 19 crystals without moments, the electronic permittivity was typically 2% from the measured one, and at worst 35% too low."}, "notes": ["The indices and the reflectance, at normal incidence, hold well below the gap and above the vibrations, and the polarisability is by Clausius and Mossotti's relation. A single permittivity is a mean over directions, and the single index and the reflectance follow from the mean electronic permittivity. The principal indices are listed lowest first, and the birefringence is their spread.", "Tensors have x along a and y in the plane of a and b, and a Born tensor is that of the atom at its site's listed position, with a row for each direction of the field. An element's sites are numbered in the structure's order.", "The structure's stability wasn't tested in HSE06.", "The remaining notes are on the crystal's structure and ground state.", "In a wide-gap oxide of Ti, V, Nb, Ta, Mo or W, the gap in r²SCAN is typically 0 to 15% below the measured edge of absorption, by our tests."], "values": {"electronic_permittivity": 3.52, "refractive_index": 1.88, "principal_refractive_indices": [1.824, 1.846, 1.953], "birefringence": 0.128, "reflectance_below_the_gap": 0.093, "electronic_polarisability_Å3_per_formula_unit": 21.1, "electronic_permittivity_tensor": [[3.39, -0.04, 0.01], [-0.04, 3.4, -0.15], [0.01, -0.15, 3.75]], "born_charges_e": [{"site": "Ca", "mean": 2.44, "tensor": [[2.59, -0.11, 0.12], [-0.15, 2.61, 0.05], [0.18, 0.04, 2.11]]}, {"site": "Zr", "mean": 5.7, "tensor": [[4.64, -0.02, -0.33], [0.42, 5.1, -0.77], [-0.67, 0.16, 7.37]]}, {"site": "Ti", "mean": 5.48, "tensor": [[5.02, 0.22, -0.24], [-0.01, 4.9, -1.03], [0.67, -1.12, 6.51]]}, {"site": "Si", "mean": 3.49, "tensor": [[3.61, -0.29, 0.41], [-0.34, 3.5, 0.5], [-0.19, -0.16, 3.35]]}, {"site": "O1", "mean": -2.86, "tensor": [[-1.86, 0.15, 0.69], [0.1, -1.96, 1.4], [0.68, 1.32, -4.77]]}, {"site": "O2", "mean": -2.13, "tensor": [[-2.58, 0.35, 0.6], [0.27, -1.99, -0.31], [0.61, -0.22, -1.81]]}, {"site": "O3", "mean": -2.21, "tensor": [[-1.64, -0.06, -0.26], [-0.11, -3.01, -0.92], [-0.15, -0.85, -1.99]]}, {"site": "O4", "mean": -2.12, "tensor": [[-2.07, 0.42, -0.53], [0.52, -2.27, 0.56], [-0.54, 0.58, -2.02]]}, {"site": "O5", "mean": -2.19, "tensor": [[-2.88, -0.57, -0.75], [-0.5, -1.88, -0.39], [-0.6, -0.22, -1.8]]}]}, "structure": {"cell": {"a": 5.415, "b": 5.583, "c": 7.252, "alpha": 104.26, "beta": 102.65, "gamma": 106.41}, "sites": [["Ca", "2i", 0.3373, 0.6684, 0.7041], ["Zr", "1a", 0, 0, 0], ["Ti", "1b", 0, 0, 0.5], ["Si", "2i", 0.323, 0.6858, 0.2556], ["O", "2i", 0.0876, 0.9294, 0.7379], ["O", "2i", 0.0943, 0.6815, 0.3733], ["O", "2i", 0.2724, 0.3915, 0.1113], ["O", "2i", 0.323, 0.8888, 0.1289], ["O", "2i", 0.3894, 0.2396, 0.5691]], "relaxed_in": "r²SCAN", "starting_structure": "a calculated one from the Materials Project"}, "ground_state": {"method": "r²SCAN", "program": "dft", "energy_above_hull_meV_per_atom": 10, "magnetic_order": "none"}, "run_times": {"this_property": ["HSE06 single point (16 atoms, 18 k-points): 13 s on 16 vCPUs (Intel Xeon).", "HSE06 DFPT permittivity and Born charges with their ground state (16 atoms, 18 k-points, further k-points of its own for the field's response): 34 s on 16 vCPUs (AMD EPYC).", "Together these used 13 vCPU-minutes."]}}